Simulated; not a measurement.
{"formula": "FeI3Cl4", "space_group": "Imm2", "property": "electric field gradients and quadrupole couplings", "method": {"name": "r²SCAN+U+rVV10 (U = 2.5 eV on Fe)", "program": "dft", "known_error": "In our tests on 74 crystals, none a known magnet or with a U, 83 quadrupole couplings lay typically 10% from the measured ones, but small ones can be far off, and in four salts with nearly degenerate d orbitals Fe's Mössbauer splittings were mostly 1.6 to 3 times too large."}, "notes": ["The gradients are for atoms at rest. Vzz is the tensor's principal value of largest size. A coupling is the size of eQVzz/h, for the isotope's tabulated quadrupole moment Q (Stone, IAEA, INDC(NDS)-0833, 2021). A site's number counts its element's sites in the structure's order.", "Spin–orbit coupling is left out, which can move the gradients at and beside I. In our tests it moved some heavy elements' by next to nothing, and Bi's in Bi₂Se₃ by over half.", "The gradients are those of the magnetic state, whose order, uneven filling of the orbitals or slight distortion can give a site a gradient or an asymmetry that the structure's symmetry forbids. Where it makes a site's atoms differ, the largest is given. An NQR line leaves out the hyperfine field of that order, which would split it.", "The remaining notes are on the crystal's structure and ground state.", "In our tests on five chlorides and bromides, the gap in r²SCAN with a U was up to 1.5 eV too narrow.", "r²SCAN+U+rVV10 can choose the wrong magnetic order, or give one to a crystal that really has none."], "caution": "Some of these results are doubtful; see the notes after them.", "values": {"sites": {"Fe": {"Vzz_1e21_V_per_m2": 3.27, "asymmetry": 0.91}, "I1": {"Vzz_1e21_V_per_m2": -112, "asymmetry": 0.25, "isotope": "127I", "quadrupole_coupling_size_MHz": 1855, "highest_NQR_line_MHz": 550}, "I2": {"Vzz_1e21_V_per_m2": 165, "asymmetry": 0.1, "isotope": "127I", "quadrupole_coupling_size_MHz": 2748, "highest_NQR_line_MHz": 823}, "Cl1": {"Vzz_1e21_V_per_m2": 10.4, "asymmetry": 0.04, "Vzz_axis": "towards a neighbouring Fe", "isotope": "35Cl", "quadrupole_coupling_size_MHz": 20.6, "highest_NQR_line_MHz": 10.3}, "Cl2": {"Vzz_1e21_V_per_m2": 14.7, "asymmetry": 0.28, "Vzz_axis": "at 13° to its shortest bond (to Fe)", "isotope": "35Cl", "quadrupole_coupling_size_MHz": 29.0, "highest_NQR_line_MHz": 14.7}}}, "structure": {"cell": {"a": 8.727, "b": 10.801, "c": 6.164}, "sites": [["Fe", "2a", 0, 0, 0], ["I", "2b", 0, 0.5, 0.1055], ["I", "4d", 0, 0.31, 0.3979], ["Cl", "4c", 0.2024, 0, 0.2063], ["Cl", "4d", 0, 0.1715, 0.7957]], "relaxed_in": "r²SCAN+U+rVV10 (U = 2.5 eV on Fe)", "starting_structure": "a calculated one from the Alexandria database"}, "ground_state": {"method": "r²SCAN+U+rVV10", "program": "dft", "energy_above_hull_meV_per_atom": 113, "magnetic_order": "antiferromagnetic"}, "notes_on_the_results": {"notes": ["By Löwdin's projections, Cl1's p orbital along the axis of Vzz holds 1.74 electrons, and the two across it 1.91 each on average; Cl2's p orbital along the axis of Vzz holds 1.68 electrons, and the two across it 1.93 each on average. These counts move charge from anions to cations, so they compare only between sites with like neighbours, and to about 0.03 electron. In our tests such counts followed large changes of a gradient, but not always those of about 10%.", "Where the asymmetry is near 1, Vzz's sign and axis say little."]}, "run_times": {"this_property": ["r²SCAN+U+rVV10 single point with electric field gradients (16 atoms, 72 k-points, spin-polarised): 49 s on 16 vCPUs (Intel Xeon).", "r²SCAN+U+rVV10 single point (16 atoms, 72 k-points, spin-polarised): 52 s on 16 vCPUs (Intel Xeon).", "Together these used 27 vCPU-minutes."]}}